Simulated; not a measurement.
{"formula": "Mn2FeSn", "space_group": "Imm2", "property": "magnetocrystalline anisotropy and orbital moments", "method": {"name": "r²SCAN with spin–orbit coupling, in the projected form, by second variation, summed by tetrahedra", "program": "dft", "known_error": "On 20 ferromagnetic metals in our tests, given their measured structures and orders, it had the measured easy direction for 16 and the anisotropy constant within a factor of two for 10, but another order can reverse its sign. r²SCAN has no unique form for spins that can tilt. On 60 random magnets with small cells, in the DFT code but with smearing, older PAW data and coarser k-meshes, the spin–orbit part in its multicollinear form, which we trust less, differed from the projected form's by a median of 21%, and had the other sign for 6. In the projected form, second variation came within 10% of self-consistent runs for 56 of the 58 of those that had both."}, "notes": ["These values belong to the calculated collinear order, which may well not be the real one, and another order would have others.", "The remaining notes are on the crystal's structure and ground state.", "r²SCAN puts the magnetic metals Cr, Fe and Co too low in energy beside many of their compounds, so one that has been made can seem unstable, most of all where that element is among its competing phases.", "r²SCAN can give a metal moments that are too large, or that the real one lacks, and can choose the wrong order.", "r²SCAN's large moments on Mn made several metals' volumes over 5% too large in our tests."], "values": {"anisotropy_constant_MJ_per_m3": 0.27, "anisotropy_energy_meV_per_magnetic_atom": 0.035, "easy_axis": "b", "hard_axis": "c", "direction_is_clear_of_the_k_point_error": true, "orbital_moments_μB": {"spins along b": {"Mn1": 0.01, "Mn2": 0.014, "Fe": 0.061}, "spins along a": {"Mn1": 0.015, "Mn2": 0.015, "Fe": 0.058}}}, "structure": {"cell": {"a": 3.843, "b": 4.097, "c": 7.793}, "sites": [["Mn", "2a", 0, 0, 0], ["Mn", "2b", 0, 0.5, 0.2537], ["Fe", "2a", 0, 0, 0.5073], ["Sn", "2b", 0, 0.5, 0.7519]], "relaxed_in": "r²SCAN", "starting_structure": "a calculated one from the Alexandria database"}, "ground_state": {"method": "r²SCAN", "program": "dft", "energy_above_hull_meV_per_atom": 58, "magnetic_order": "antiferromagnetic", "kind_of_order_is_decided_in_this_method": false}, "notes_on_the_results": {"notes": ["In the calculated order, spins are opposed in all of the Mn1–Mn2 pairs at 2.72 Å and in none of the Fe–Mn1 pairs at 2.81 Å. An element's sites are numbered as they come in the structure. The real crystal's pattern can be another.", "Spin–orbit coupling is added to the collinear state by second variation. In r²SCAN the spin moments within atomic spheres are Mn1 ±3.63, Mn2 ±3.73, Fe ±2.71, Sn ±0.04 μB. The magnetic atoms are taken to be those of Mn1, Mn2 and Fe.", "The easiest direction is b. Spins along a cost 0.0351 meV per magnetic atom more, and along c, the hardest, 0.1690. The barrier between the first two is K = 0.275 MJ/m³, to within about 0.031 from the k-points and how they are summed.", "In meV per magnetic atom, the energy along a less that along b is made of +0.0181 from spin–orbit coupling in second variation with smearing, +0.0014 from removing the smearing and +0.0155 from the dipolar fields between the atoms (without a sample's shape). Half the change in each element's spin–orbit energy is Mn −0.0203, Fe +0.0350, Sn +0.0021. That splits what two elements cause together equally between them, and would add up to the first part if second order were exact.", "Orbital moments are means over a site's atoms, projected on orthogonalised (Löwdin) atomic orbitals, in second variation, and positive where parallel to the atom's spin.", "The dipolar part is summed over the spin density of the run without spin–orbit coupling. It leaves out each atom's field on itself, taking an atom to be all the points that lie nearest to it. With touching spheres as the atoms, it would be +0.0163 meV per magnetic atom, in place of +0.0155.", "In its projected form, r²SCAN sees the spin density only along the direction that is being tested, so a tilt of the spins away from that direction has no exchange field.", "The finest k-mesh has 3,600 points. The directions' energies are summed on it by tetrahedra, which have no smearing but converge more slowly with the k-mesh. The density, the spin and orbital moments and the elements' shares have a Gaussian smearing of 0.1 eV. The PAW data and the cutoff, of 561 eV, are the defaults of the DFT code.", "The anisotropy is for 0 K, and includes the dipolar energy. We haven't tested the orbital moments against measurements. The anisotropy belongs to the distorted crystal, and can be quite different in space group F-43m, with which the relaxation began.", "The remaining notes are on the crystal's structure and ground state.", "The crystal's relaxation began in space group F-43m with 4 atoms in the primitive cell, and didn't keep that symmetry."]}, "run_times": {"this_property": ["r²SCAN single point (8 atoms, 450 k-points, spin-polarised): 46 s on 4 vCPUs (Intel Xeon).", "NumPy and SciPy, dipolar sum over the spin density: 4 s on 4 vCPUs (Intel Xeon).", "r²SCAN single point with force-theorem magnetic anisotropy, continued from the converged state (8 atoms, 450 k-points, 3,600-point k-mesh for the non-self-consistent bands, spin-polarised): 13 min on 4 vCPUs (Intel Xeon).", "Together these used 55 vCPU-minutes."]}}